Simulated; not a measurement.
{"material": "P4/mbm Mo₃B₂(100) on R-3m Bi(01-12)", "family": "joints between two conductors", "design": {"substrate": "Bi", "film": "Mo3B2", "fit": 1}, "method": "One abrupt interface between two stoichiometric slabs in vacuum, at 0 K, with the film strained to the substrate. Indices are on the axes of each space group's standard setting. Each crystal was relaxed beforehand in r²SCAN+rVV10 in VASP. The learned potential PET-MAD ranked its faces and endings, and with D3 chose the arrangement, and but for magnetic metals and some other magnets set the film's thinning and inner displacements and each slab's far face, which DFT holds as they are. r²SCAN+rVV10 in our DFT code (PAW, 480 eV, dipole correction) relaxed up to 6 Å on each side of the interface, and the same atoms of each slab alone, for up to three pairs of endings. The values are those of the pair with the highest work of separation less the cost of its two cuts, which is the potential's less what the bare slabs gain in DFT.", "check_against_measurements": {"summary": "The works were compared with published values for 30 pairs. The 6 pairs of solid elements, whose values rest on estimated surface energies, were 0.27 J/m² off (root mean square), but the 24 of a metal on a carbide, nitride or boride, mostly measured as liquid drops and then raised by 28% (the median by which the solid metals' calculated surface energies exceed their liquids' measured surface tensions), were 1.3 J/m² too high on average, and their differences hardly beat predicting none (1.15 against 1.26 J/m²). The work functions of 41 faces, nearly all of elements, were 0.31 eV off, and 0.11 eV too low on average. Works between other compounds, and the distance, are unchecked. About a fifth of the library was added after this comparison: most of its magnets, ordered alloys and semimetals, every crystal of over 24 atoms, and those with Pr, Nd or a noble gas.", "properties": {"work of separation": {"bar": "missed, with an error in a change of 1.18 J/m², against a bar of 0.45 and 1.44 for predicting no change", "least_change_taken_as_resolved": "1.45 J/m²"}, "contact potential": {"bar": "missed, with an error in a change of 0.41 eV, against a bar of 0.30 and 0.82 for predicting no change", "least_change_taken_as_resolved": "0.45 eV"}}}, "warnings": ["So thin a slab of Bi(01-12) tends to pair its four planes into two bilayers, and then lacks the bulk's interior.", "Nothing tests how far the two crystals would react in time, or whether this interface could be grown. Other faces, endings or oxygen contents can give very different values."], "caution": "Some of these results are doubtful; see the notes after them.", "substrate": {"formula": "Bi", "space_group": "R-3m", "lattice_lengths_A": [4.524, 4.524, 12.052], "face": "(01-12)", "cells_in_the_ending": 1, "outer_planes_before_relaxing": "Bi₂, Bi₂ at 3.4 Å", "bare_work_function_eV": 4.09}, "film": {"formula": "Mo3B2", "space_group": "P4/mbm", "lattice_lengths_A": [6.01, 6.01, 3.142], "face": "(100)", "cells_in_the_ending": 1, "outer_planes_before_relaxing": "Mo, B at 0.7 Å, Mo at 1.0 Å, Mo at 2.0 Å", "on_the_relaxed_bare_face": "each element's outermost atom lies at a depth of 0.0 Å for Mo and 0.7 Å for B", "note": "The lattice lengths are the unstrained crystal's, and the bare levels the strained film's.", "bare_work_function_eV": 3.78}, "fit": "6 cells of Mo₃B₂(100) on 5 of Bi(01-12), with [011] along [20-2-1], in 108.4 Å² and 160 atoms; the film is strained by −0.7% and −3.7% in the plane and +1.5% along its normal", "values": {"work_of_separation_J_per_m2": 2.52, "shortest_distance_across_A": 2.54, "contact_potential_eV": -0.3}, "standard_errors": {"work_of_separation_J_per_m2": 0.18, "contact_potential_eV": 0.39, "shortest_distance_across_A": 0.06}, "definitions": {"work_of_separation_J_per_m2": "The energy to part the interface into two relaxed slabs, with the film still strained.", "shortest_distance_across_A": "The shortest distance between an atom of the substrate and one of the film.", "contact_potential_eV": "The film's work function less the substrate's, on the bare faces that join.", "standard_errors": "Rough allowances for tied endings, a field in a slab, charge in r²SCAN's bands or a semimetal's gap on the k-mesh. They aren't statistical, and leave out the method's own error."}, "search": ["the learned potential PET-MAD, with D3's dispersion, relaxed 48 placings of 3 pairs of endings, and has a work of separation of 2.41 J/m² for this one", "Bi ends, before relaxing and in one cell of its face, in Bi₂, Bi₂ at 3.4 Å", "Mo₃B₂ ends, before relaxing and in one cell of its face, in Mo, B at 0.7 Å, Mo at 1.0 Å, Mo at 2.0 Å"], "other_endings": ["in the same DFT with Mo₃B₂ ending in Mo, B at 0.4 Å, Mo at 1.0 Å, B at 1.7 Å, which ranks 0.10 J/m² behind: contact potential +0.46 eV and work of separation 2.15 J/m², with a bare work function of 4.55 eV for Mo₃B₂ and B–Bi nearest across (its joined cell's furthest atom, of Bi, moved 2.45 Å; less sure, for a rearranged joined cell)", "in the same DFT with Mo₃B₂ ending in B, Mo at 0.4 Å, Mo at 1.3 Å, B at 1.7 Å, which ranks 0.36 J/m² behind: contact potential +0.66 eV and work of separation 2.15 J/m², with a bare work function of 4.73 eV for Mo₃B₂ and B–Bi nearest across (its joined cell's furthest atom, of Bi, moved 1.97 Å; less sure, for a rearranged joined cell)", "another pair of endings ties with the first, in this ranking or in the potential's alone, so its values could have come first"], "bonding": "shortest distance across 2.54 Å (B–Bi, the film's atom first); contacts within 1.17 times their covalent radii and 0.7 Å of both atoms' shortest: B–Bi 3.7 per nm² at 2.54–2.67 Å, Mo–Bi 24.0 per nm² at 2.81–3.32 Å", "structure": {"cell_A": [[4.524, 4.792, 0.0], [-13.571, 9.583, 0.0], [0.0, 0.0, 36.0]], "symbols": "Bi Bi Bi Bi Bi Bi Bi Bi Bi Bi Bi Bi Bi Bi Bi Bi Bi Bi Bi Bi Bi Bi Bi Bi Bi Bi Bi Bi Bi Bi Bi Bi Bi Bi Bi Bi Bi Bi Bi Bi B Mo Mo B Mo B Mo Mo B Mo B Mo Mo B Mo B Mo Mo B Mo B Mo Mo B Mo B Mo Mo B Mo B Mo Mo B Mo B Mo Mo B Mo B Mo Mo B Mo B Mo Mo B Mo B Mo Mo B Mo B Mo Mo B Mo B Mo Mo B Mo B Mo Mo B Mo B Mo Mo B Mo B Mo Mo B Mo B Mo Mo B Mo B Mo Mo B Mo B Mo Mo B Mo B Mo Mo B Mo B Mo Mo B Mo B Mo Mo B Mo B Mo Mo B Mo B Mo Mo B Mo", "substrate_atoms": 40, "positions_from_the_learned_potential_A": [[-9.06, 12.61, 6.57], [-6.79, 9.84, 6.64], [-6.79, 10.13, 9.69], [-9.05, 12.19, 9.65], [-9.02, 7.78, 13.01], [-6.75, 9.83, 12.82], [-5.14, 10.5, 16.46], [-7.74, 12.81, 16.87], [-4.53, 7.82, 6.57], [-2.27, 5.05, 6.64], [-2.27, 5.34, 9.69], [-4.53, 7.4, 9.65], [0.07, 7.76, 12.89], [-2.26, 5.04, 13.0], [-3.3, 5.63, 16.86], [-5.99, 7.45, 15.91], [-9.06, 7.82, 6.57], [-6.79, 5.05, 6.64], [-6.79, 5.34, 9.69], [-9.05, 7.4, 9.65], [-4.59, 7.7, 12.93], [-6.83, 4.88, 12.97], [-2.23, 9.19, 16.25], [-8.68, 9.52, 15.76], [-0.01, 3.03, 6.57], [-11.32, 9.84, 6.64], [-11.32, 10.13, 9.69], [-0.01, 2.61, 9.65], [-9.01, 12.48, 12.98], [-11.36, 9.74, 12.89], [-11.52, 11.27, 15.95], [-0.88, 3.13, 16.36], [-0.01, 7.82, 6.57], [2.25, 5.05, 6.64], [2.25, 5.34, 9.69], [-0.01, 7.4, 9.65], [0.01, 3.04, 12.88], [2.37, 5.0, 13.03], [2.78, 4.66, 16.3], [-0.02, 6.36, 15.82], [-6.63, 11.28, 29.43], [-7.74, 13.16, 29.13], [-8.49, 10.37, 28.42], [-10.42, 9.2, 27.97], [-6.48, 11.85, 27.25], [-7.06, 9.69, 26.67], [-12.01, 9.29, 26.19], [-8.25, 11.25, 25.27], [-10.84, 7.67, 24.92], [-7.24, 9.03, 24.23], [-6.66, 11.19, 23.55], [-7.73, 13.19, 23.18], [-8.49, 10.39, 22.24], [-10.42, 9.2, 21.87], [-6.49, 11.83, 21.21], [-7.05, 9.68, 20.48], [-12.02, 9.29, 20.15], [-8.26, 11.22, 19.28], [-10.81, 7.7, 18.95], [-7.22, 8.94, 18.1], [-9.65, 12.07, 29.43], [2.81, 4.38, 29.13], [-11.51, 11.17, 28.42], [0.13, 0.42, 27.97], [-9.49, 12.64, 27.25], [-10.07, 10.49, 26.67], [3.07, 5.29, 26.19], [2.3, 2.46, 25.27], [-9.33, 13.26, 24.92], [-10.25, 9.83, 24.23], [-9.67, 11.98, 23.55], [2.82, 4.4, 23.18], [-11.5, 11.19, 22.23], [0.13, 0.41, 21.87], [-9.5, 12.62, 21.2], [-10.09, 10.49, 20.46], [3.06, 5.28, 20.13], [2.29, 2.46, 19.22], [-9.34, 13.28, 18.93], [-10.27, 9.77, 18.11], [0.91, 3.29, 29.43], [-0.2, 5.18, 29.13], [-0.95, 2.39, 28.42], [1.64, 6.01, 27.97], [1.06, 3.86, 27.25], [0.48, 1.7, 26.67], [0.05, 6.09, 26.19], [-0.71, 3.26, 25.27], [1.23, 4.48, 24.92], [0.3, 1.04, 24.23], [0.89, 3.2, 23.55], [-0.19, 5.2, 23.18], [-0.95, 2.4, 22.25], [1.64, 6.0, 21.87], [1.06, 3.84, 21.21], [0.48, 1.7, 20.45], [0.04, 6.08, 20.13], [-0.71, 3.26, 19.27], [1.24, 4.52, 18.95], [0.26, 0.97, 18.08], [-2.11, 4.09, 29.43], [-3.22, 5.98, 29.13], [-3.97, 3.19, 28.42], [-1.37, 6.81, 27.97], [-1.95, 4.66, 27.25], [-2.53, 2.5, 26.67], [-2.96, 6.89, 26.19], [-3.73, 4.06, 25.27], [-1.79, 5.27, 24.92], [1.81, 6.63, 24.23], [-2.13, 4.0, 23.56], [-3.21, 6.0, 23.19], [-3.96, 3.2, 22.25], [-1.37, 6.8, 21.89], [-1.96, 4.64, 21.22], [-2.53, 2.49, 20.48], [-2.96, 6.9, 20.18], [-3.74, 4.05, 19.3], [-1.78, 5.3, 18.96], [1.73, 6.59, 18.11], [-5.12, 4.89, 29.43], [-6.23, 6.78, 29.13], [-2.46, 8.78, 28.42], [-4.39, 7.6, 27.97], [-4.97, 5.46, 27.25], [-1.03, 8.09, 26.67], [-5.98, 7.69, 26.19], [-6.75, 4.86, 25.27], [-4.8, 6.07, 24.92], [-1.21, 7.43, 24.23], [-5.15, 4.8, 23.56], [-6.22, 6.8, 23.19], [-2.45, 8.8, 22.25], [-4.39, 7.61, 21.89], [-4.97, 5.44, 21.22], [-1.04, 8.09, 20.48], [-5.97, 7.68, 20.13], [-6.74, 4.87, 19.28], [-4.79, 6.11, 18.95], [-1.24, 7.35, 18.13], [-3.62, 10.48, 29.43], [-9.25, 7.57, 29.13], [-5.47, 9.57, 28.42], [-7.4, 8.4, 27.97], [-7.99, 6.26, 27.25], [-4.04, 8.89, 26.67], [-9.0, 8.49, 26.19], [-5.24, 10.45, 25.27], [-7.82, 6.87, 24.92], [-4.22, 8.23, 24.23], [-3.64, 10.39, 23.56], [-9.24, 7.6, 23.18], [-5.47, 9.59, 22.25], [-7.4, 8.4, 21.87], [-7.99, 6.24, 21.22], [-4.04, 8.89, 20.47], [-8.99, 8.48, 20.11], [-5.23, 10.46, 19.29], [-7.79, 6.92, 18.96], [-4.22, 8.15, 18.09]], "relaxed_positions_A": [[-9.06, 12.61, 6.57], [-6.79, 9.84, 6.64], [-6.79, 10.13, 9.69], [-9.05, 12.19, 9.65], [-9.03, 7.76, 12.98], [-6.74, 9.8, 12.82], [-5.17, 10.48, 16.44], [-7.71, 12.81, 16.85], [-4.53, 7.82, 6.57], [-2.27, 5.05, 6.64], [-2.27, 5.34, 9.69], [-4.53, 7.4, 9.65], [0.04, 7.73, 12.88], [-2.31, 5.01, 12.94], [-3.3, 5.62, 16.85], [-6.05, 7.4, 15.95], [-9.06, 7.82, 6.57], [-6.79, 5.05, 6.64], [-6.79, 5.34, 9.69], [-9.05, 7.4, 9.65], [-4.61, 7.65, 12.89], [-6.86, 4.85, 12.98], [-2.22, 9.15, 16.22], [-8.66, 9.65, 15.76], [-0.01, 3.03, 6.57], [-11.32, 9.84, 6.64], [-11.32, 10.13, 9.69], [-0.01, 2.61, 9.65], [-9.0, 12.48, 12.9], [-11.35, 9.75, 12.89], [-11.48, 11.34, 16.01], [-0.86, 3.14, 16.35], [-0.01, 7.82, 6.57], [2.25, 5.05, 6.64], [2.25, 5.34, 9.69], [-0.01, 7.4, 9.65], [-0.08, 2.97, 12.96], [2.33, 4.95, 13.02], [2.86, 4.71, 16.2], [-0.05, 6.28, 15.82], [-6.63, 11.29, 29.45], [-7.74, 13.18, 29.15], [-8.49, 10.38, 28.44], [-10.42, 9.21, 27.99], [-6.48, 11.86, 27.27], [-7.06, 9.7, 26.7], [-12.01, 9.3, 26.22], [-8.25, 11.26, 25.29], [-10.83, 7.68, 24.94], [-7.24, 9.04, 24.26], [-6.65, 11.2, 23.57], [-7.73, 13.2, 23.2], [-8.48, 10.4, 22.27], [-10.41, 9.21, 21.9], [-6.49, 11.84, 21.19], [-7.06, 9.68, 20.5], [-12.02, 9.3, 20.2], [-8.25, 11.24, 19.29], [-10.83, 7.73, 18.95], [-7.25, 8.92, 18.12], [-9.65, 12.09, 29.45], [2.81, 4.39, 29.15], [-11.5, 11.18, 28.44], [0.14, 0.43, 27.99], [-9.49, 12.66, 27.27], [-10.07, 10.5, 26.7], [3.07, 5.31, 26.22], [2.3, 2.48, 25.29], [-9.33, 13.27, 24.94], [-10.25, 9.84, 24.26], [-9.67, 12.0, 23.57], [2.82, 4.41, 23.21], [-11.5, 11.21, 22.26], [0.13, 0.43, 21.91], [-9.5, 12.64, 21.19], [-10.09, 10.49, 20.48], [3.06, 5.28, 20.16], [2.29, 2.45, 19.25], [-9.3, 13.31, 18.94], [-10.28, 9.75, 18.14], [0.91, 3.3, 29.45], [-0.2, 5.19, 29.15], [-0.95, 2.4, 28.44], [1.64, 6.02, 27.99], [1.06, 3.87, 27.27], [0.48, 1.71, 26.7], [0.05, 6.1, 26.22], [-0.71, 3.27, 25.29], [1.23, 4.49, 24.94], [0.3, 1.06, 24.26], [0.89, 3.22, 23.57], [-0.19, 5.21, 23.21], [-0.95, 2.42, 22.27], [1.64, 6.02, 21.9], [1.06, 3.85, 21.19], [0.48, 1.7, 20.47], [0.04, 6.08, 20.15], [-0.72, 3.24, 19.28], [1.24, 4.53, 18.96], [0.28, 0.95, 18.1], [-2.11, 4.1, 29.45], [-3.22, 5.99, 29.15], [-3.97, 3.2, 28.44], [-1.37, 6.82, 27.99], [-1.95, 4.67, 27.27], [-2.53, 2.51, 26.7], [-2.96, 6.9, 26.22], [-3.73, 4.07, 25.29], [-1.79, 5.29, 24.94], [1.81, 6.65, 24.26], [-2.13, 4.01, 23.57], [-3.21, 6.01, 23.2], [-3.96, 3.21, 22.26], [-1.36, 6.81, 21.91], [-1.96, 4.65, 21.2], [-2.53, 2.49, 20.5], [-2.97, 6.9, 20.21], [-3.74, 4.05, 19.31], [-1.79, 5.33, 18.95], [1.75, 6.55, 18.11], [-5.12, 4.9, 29.45], [-6.23, 6.79, 29.15], [-2.46, 8.79, 28.44], [-4.39, 7.62, 27.99], [-4.97, 5.47, 27.27], [-1.03, 8.1, 26.7], [-5.98, 7.7, 26.22], [-6.74, 4.87, 25.29], [-4.8, 6.08, 24.94], [-1.21, 7.44, 24.26], [-5.14, 4.81, 23.57], [-6.22, 6.81, 23.21], [-2.45, 8.82, 22.27], [-4.39, 7.62, 21.91], [-4.97, 5.45, 21.2], [-1.04, 8.1, 20.49], [-5.97, 7.68, 20.15], [-6.75, 4.85, 19.27], [-4.77, 6.12, 18.95], [-1.22, 7.34, 18.14], [-3.61, 10.49, 29.45], [-9.25, 7.59, 29.15], [-5.47, 9.59, 28.44], [-7.4, 8.41, 27.99], [-7.98, 6.27, 27.27], [-4.04, 8.9, 26.7], [-9.0, 8.5, 26.22], [-5.24, 10.46, 25.29], [-7.82, 6.88, 24.94], [-4.22, 8.24, 24.26], [-3.64, 10.41, 23.57], [-9.24, 7.6, 23.2], [-5.47, 9.61, 22.27], [-7.4, 8.42, 21.9], [-7.99, 6.25, 21.2], [-4.05, 8.89, 20.48], [-9.0, 8.48, 20.15], [-5.25, 10.43, 19.27], [-7.8, 6.93, 18.97], [-4.24, 8.13, 18.1]], "largest_force_eV_per_A": 0.035}, "notes_on_the_results": {"warnings": ["Bi has few states at its Fermi level, which its faces, strain or doping can therefore move, and it's calculated without spin–orbit coupling. On this k-mesh its slab shows a gap of 0.16 eV, within which that level is unsure, and the standard errors allow half of it.", "The joined cell has rearranged, moving an atom of Bi in Bi by 2.6 Å, and another search could end elsewhere."]}, "run_times": ["structure search with the learned potential PET-MAD and D3 (160 atoms): 306 s on 16 vCPUs (Intel Xeon).", "r²SCAN+rVV10 relaxation of a slab in our DFT code, 7 runs (40 to 160 atoms): 166 to 1,195 s each on 16 vCPUs (Intel Xeon).", "r²SCAN+rVV10 single point of a slab in our DFT code, 5 runs (120 to 160 atoms): 138 to 674 s each on 60 vCPUs (AMD EPYC, Intel Xeon).", "r²SCAN+rVV10 single point of a slab in our DFT code, 3 runs (40 to 120 atoms): 128 to 368 s each on 16 vCPUs (Intel Xeon)."]}